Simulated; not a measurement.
{"formula": "CdP2", "space_group": "P4_32_12", "property": "point defect", "of": {"defect": "As on P's site", "site": ["P", "8b", 0.1925, 0.7147, 0.4348]}, "method": {"name": "r²SCAN supercell at one k-point, searched from several starting structures in PBEsol, corrected for its size, and set against HSE06's band edges", "program": "VASP 6.6.1, with our DFT code for the band edges and the permittivity, and pydefect 0.10.1 for the correction", "known_error": "This sort of defect wasn't checked systematically, but donors' levels deeper than 0.1 eV were 0.4 eV from measured ones on average, and anion vacancies' 0.6 eV; formation energies were 0.5 eV off for Schottky and Frenkel pairs, nearly all in halides, and a like calculation of neutral oxygen vacancies was 0.8 eV off."}, "notes": ["An electron that might trap itself beside it wasn't sought. Only the nearest neighbours are listed, so longer bonds may be left out.", "The remaining notes are on the crystal's structure and ground state.", "The gap in r²SCAN is typically 20 to 30% too narrow, by our tests."], "values": {"host_band_gap_eV": 2.14, "stable_charges": [0], "transition_levels": [], "formation_energy_with_fermi_level_at_valence_band_top_eV": {"0": 0.12}, "formation_energy_with_fermi_level_in_mid_gap_eV": 0.12, "growth_for_these_energies": {"favours_the_defect": "most", "chemical_potentials_from_elements_at_0_K_eV": {"As": -0.11, "P": -0.19}, "in_equilibrium_with": ["solid CdAs₂ from the Materials Project"]}}, "structure": {"cell": {"a": 5.317, "c": 19.838}, "sites": [["Cd", "8b", 0.1264, 0.3477, 0.2016], ["P", "8b", 0.0202, 0.0231, 0.626], ["P", "8b", 0.1925, 0.7147, 0.4348]], "relaxed_in": "r²SCAN", "starting_structure": "a calculated one from the Materials Project"}, "ground_state": {"method": "r²SCAN", "program": "our DFT code", "energy_above_hull_meV_per_atom": 0, "magnetic_order": "none"}, "notes_on_the_results": {"notes": ["Charges from +2 to −2 were calculated, in a supercell of 96 atoms whose images lie 10.6 Å apart. There, at one mean-value k-point, away from Γ, VASP relaxed 14 defect structures with PBEsol, and then, with r²SCAN, the best at each charge that the defect held. A relaxation stops, often at its first step in the second functional, once it is predicted to gain under 4 meV more in the first or 8 meV in the second, and that gain is counted. One that runs out of steps may have up to 50 meV left. The size correction (after Kumagai and Oba) uses a static permittivity of 10.4 to 10.8 by axis. Of two sites it is on the one that is lowest at a charge of 0, by 0.00 eV in PBEsol. Its other charges were started only there, and on another site its levels may differ.", "Aligned by the mean electrostatic potential, HSE06's valence-band top lies 0.28 eV below r²SCAN's, and its conduction-band bottom 0.20 eV above r²SCAN's, whose gap is 1.67 eV with the supercell's settings. Unless it is said below, a deep level stays put while those edges move, so its depth changes by that edge's shift.", "The defect is neutral at every Fermi level, with no level in the gap.", "At a charge of 0, it has 2 P at 2.28 to 2.32 Å and 2 Cd at 2.62 to 2.66 Å, where P had 2 P at 2.17 to 2.22 Å and 2 Cd at 2.55 to 2.60 Å."]}, "run_times": {"this_property": ["Our DFT code, r²SCAN single point (24 atoms, 18 k-points): 18 s on 4 vCPUs (AMD EPYC).", "Our DFT code, HSE06 single point with band energies (24 atoms, 18 k-points, bands at 4 k-points): 2.9 min on 16 vCPUs (AMD EPYC).", "Our DFT code, r²SCAN single point with band energies (24 atoms, 36 k-points, bands at 4 k-points): 22 s on 4 vCPUs (AMD EPYC).", "Our DFT code, r²SCAN DFPT Γ-point phonons, permittivity and Born charges with their ground state (24 atoms, 32 k-points, further k-points of its own for the field's response): 2.2 min on 16 vCPUs (AMD EPYC).", "pydefect, finite-size charge corrections, 12 runs: 2 to 3 s each on 4 vCPUs (AMD EPYC), summing to 31 s.", "Its runs, timed or not, include those on the perfect crystal, and any on an element, but not those behind its hull of competing phases."]}}